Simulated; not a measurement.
{"formula": "Pd2Si", "space_group": "P4/nmm", "property": "electric field gradients and quadrupole couplings", "method": {"name": "r²SCAN", "program": "our DFT code", "known_error": "In our tests on 74 crystals, 83 quadrupole couplings of various elements lay typically 10% from the measured ones, and within 25% four times in five, though small ones can be far off."}, "notes": ["The gradients are for atoms at rest. Vzz is the tensor's principal value of largest size. A coupling is the size of eQVzz/h, for the isotope's tabulated quadrupole moment Q (Stone, IAEA, INDC(NDS)-0833, 2021). A site's number counts its element's sites in the structure's order."], "caution": "Some of these results are doubtful; see the notes after them.", "values": {"sites": {"Pd1": {"Vzz_1e21_V_per_m2": 4.98, "asymmetry": 0.0, "Vzz_axis": "along c", "isotope": "105Pd", "quadrupole_coupling_size_MHz": 79.4, "highest_NQR_line_MHz": 23.8}, "Pd2": {"Vzz_1e21_V_per_m2": -2.55, "asymmetry": 0.0, "Vzz_axis": "along c (towards a neighbouring Si)", "isotope": "105Pd", "quadrupole_coupling_size_MHz": 40.6, "highest_NQR_line_MHz": 12.2}, "Si": {"Vzz_1e21_V_per_m2": -2.81, "asymmetry": 0.0}}}, "structure": {"origin_choice": 2, "cell": {"a": 3.756, "c": 6.209}, "sites": [["Pd", "2a", 0.75, 0.25, 0], ["Pd", "2c", 0.25, 0.25, 0.375], ["Si", "2c", 0.25, 0.25, 0.7465]], "relaxed_in": "r²SCAN", "starting_structure": "a calculated one from the Alexandria database"}, "ground_state": {"method": "r²SCAN", "program": "our DFT code", "energy_above_hull_meV_per_atom": 62, "magnetic_order": "none"}, "notes_on_the_results": {"notes": ["By Löwdin's projections, Pd1's d orbitals hold 9.28 electrons, and dxy + dx²−y² − (dxz + dyz)/2 − dz² is 0.00, with z along the axis of Vzz; Pd2's d orbitals hold 9.31 electrons, and dxy + dx²−y² − (dxz + dyz)/2 − dz² is +0.08, with z along the axis of Vzz. These counts move charge from anions to cations, so they compare only between sites with like neighbours, and to about 0.03 electron. A positive imbalance makes Vzz more positive, but uneven p orbitals, which aren't counted, often outweigh it.", "The gradient at Pd1 and Pd2 is what is left of large parts that cancel. In our repeats of gradients over 0.3 × 10²¹ V/m² that passed our other checks, our DFT code's and VASP's sizes differed by over a quarter at 3 of 36 sites of Pd and 12 of 55 of Pt.", "At Si, a coarser mesh of k-points may change the gradient by up to a quarter, or by 0.04 × 10²¹ V/m² where it is small.", "The remaining notes are on the crystal's structure and ground state.", "The crystal lies 62 meV per atom above another structure of this formula, a measured one (COD 9017376) in space group P-62m."]}, "run_times": {"this_property": ["Our DFT code, r²SCAN single point with electric field gradients (6 atoms, 4,356 k-points): 8 s on 16 vCPUs (AMD EPYC).", "Our DFT code, r²SCAN single point with electric field gradients (6 atoms, 2,016 k-points): 15 s on 4 vCPUs (AMD EPYC).", "Our DFT code, r²SCAN single point (6 atoms, 968 k-points): 11 s on 4 vCPUs (AMD EPYC).", "Together these used 3.9 vCPU-minutes."]}}